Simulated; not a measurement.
{"formula": "CeSn3", "space_group": "Pm-3m", "property": "the elastic constants, and the bulk, shear and Young's moduli", "method": {"name": "small strains, starting from the crystal as relaxed in LDA", "program": "our DFT code", "run_in": "LDA", "as_run": ["Our DFT code strained the relaxed crystal, in LDA."], "in_general": "The cell is strained slightly along each independent direction, its atoms are relaxed, and the elastic constants are read from the stresses, in the ground state's own method and magnetic order. The moduli are Hill's means for a dense polycrystal at 0 K. They say how a perfect crystal gives at first, and nothing of when it yields or breaks. Our DFT code, VASP or ABINIT gives the forces and stresses, and our own scripts fit the constants to them. Outside our DFT code they also relax the atoms, and they correct VASP's stress for its cutoff."}, "notes": ["Our DFT code strained the relaxed crystal, in LDA."], "values": {"bulk_modulus_in_GPa": 76, "shear_modulus_in_GPa": 39, "Young's_modulus_in_GPa": 101}, "structure": {"cell": {"a": 4.601}, "sites": [["Ce", "1a", 0, 0, 0], ["Sn", "3c", 0, 0.5, 0.5]], "relaxed_in": "LDA", "starting_structure": "a measured one from the Crystallography Open Database"}, "notes_on_the_results": {"notes": ["Elastic constants in GPa (atoms relaxed under strains of about 2%): C₁₁ = 114, C₁₂ = 57.1, C₄₄ = 48.9.", "A polycrystal, by Hill's mean: bulk modulus 76.2 GPa, shear modulus 39.4 GPa, Young's modulus 101 GPa, Poisson's ratio 0.28."]}, "run_times": {"this_calculation": ["Our DFT code, LDA relaxation in a fixed cell for the elastic constants, 2 runs (4 atoms, 16×16×16 k-mesh, 1 step): 13 to 34 s each on 16 vCPUs."]}}